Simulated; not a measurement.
{"fragment": "RuCp2", "formula": "RuC10H10", "covered_by": "Ru*, 36 in the cell, or 22.3 a nm²", "abbreviations": {"Cp": "cyclopentadienyl, C5H5"}, "face": "RuAl(100)", "about": "Part of a network of reactions for the thermal atomic layer deposition of RuAl on itself. The slab was cut from the crystal at rev-vdW-DF2's lattice (a = 2.993 Å), and is 8.8 Å thick, with its lowest 57% of atoms held and Al outermost. In rev-vdW-DF2 it had the lowest surface energy of 8 endings of 5 low-index faces that aren't polar, each in its smallest cell, at chemical potentials midway between those of the film's equilibria with its two neighbouring solids. In rev-vdW-DF2's tests of this slab with Cl, CO and an adatom, a finer k-mesh than the energies' moved an energy of adsorption by up to 0.02 eV (0.9%), a wider cell (where the site was the same) by 0.02 eV (0.9%), and more held layers by 0.02 eV (1.2%), where the percentages are of those energies' mean size.", "method": "Plane-wave PAW DFT in our DFT code. rev-vdW-DF2 made the structures and vibrations, from starts that learned potentials proposed, and r²SCAN+rVV10, optB88-vdW and RPBE are single points on those structures. optB88-vdW is close kin to rev-vdW-DF2, so their agreement shows little. RPBE has no dispersion, so it binds large fragments too weakly, to the slab and to each other. A star marks what is adsorbed. Energies are electronic, with no zero-point energy unless they say so. PET-MAD ran with D3 dispersion. The slab is Al72Ru54, with its lowest 72 atoms held, in a cell of 1.61 nm² by 30 Å, with a dipole correction. Its k-mesh is 2×2 shifted for structures and 3×3 for energies, which are extrapolated from a Gaussian smearing of 0.2 eV. Each energy had a search for lower electronic states. rev-vdW-DF2's also tested for a magnet, and the other methods have spin only where it found one. In a bond or a structure the slab's atoms are marked (s) and the layer's (l), and z is from the slab's highest atom under the layer alone. Atoms count as bonded within 1.22 times the sum of their covalent radii plus 0.1 Å, and hollows of different stacking aren't told apart. Wavenumbers are with the slab held still, so by the reduced mass the stretch of a bond to one of its atoms is too low, by up to about half where that atom is much the lighter. The layer is held still too, so the stretch of a heavy atom's bond to one of its light atoms can be several times too low. The layer serves as the surface. Its atoms stay near their places in the lowest arrangement found in which all touch the slab, and none of the slab's moves by over about 1.8 Å. Each energy is taken against that layer alone. Whatever the equation names is added to the whole layer. Whether such a layer would form, or last at a process's temperature, isn't tested here.", "the_layer_alone_in_rev-vdW-DF2": {"copies_by_their_bonds": {"Ru to 4 Al and 1 Ru": 18, "Ru to 1 Al": 10, "no bond to the slab": 8}, "contacts_of_bonding_length_between_copies": {"Ru–Ru": 124}}, "known_errors": ["Against 9 binding energies of H, O and small molecules on Ru, Rh and Ir, derived from measurements, the mean absolute error was 0.33 eV (29% of the mean size) in rev-vdW-DF2, 0.49 (43%) in r²SCAN+rVV10, 0.33 (29%) in optB88-vdW and 0.29 (25%) in RPBE. In rev-vdW-DF2, all of them were too strong. RPBE's error is mostly that of NH₃ and two alkanes, which it binds too weakly or not at all. In rev-vdW-DF2, 7 differences between them of over 0.2 eV (0.61 on average) were 25% off, and 100% had the right sign. So rev-vdW-DF2 missed our pass mark (0.2 eV and 25%, with differences under 50% off and 85% right in sign). Trends between faces are barely tested. No measured case had a halogen, a precursor or a large ligand, or was on Mo or a compound.", "In all 26 whole reactions that were checked against tabulated enthalpies (of metal halides, carbonyls and RuO₄), all four methods put the way from the gaseous precursor to the film too far uphill, by a mean 1.6 to 1.9 eV a molecule (47% to 57% of the mean size). Their spread doesn't show this error, and how it's shared among the steps is unknown.", "That check is of clean faces. Among spectators only two values were checked, water's binding among O on Ru and CO's barrier to burning among O on Rh (with 0.44 of a layer, against the measured 0.5), and the mean absolute error was 0.18 eV (20% of the mean size) in rev-vdW-DF2, 0.33 (37%) in r²SCAN+rVV10, 0.18 (21%) in optB88-vdW and 0.27 (30%) in RPBE. These are too few for a pass.", "A lower arrangement may exist. A fragment that is no step's reactant has seldom had such a start.", "Of 161 random states and tops on covered faces, a search twice as long from another seed found one lower by over 0.1 eV for 29 (18%), by 1.12 eV at most, and only a higher one for 25. It found one for 1 of the 2 that had none.", "In 14 random cases with no spin in the narrower cells, VASP's r²SCAN+rVV10 gave the saddles' heights over their two ends within 0.008 eV of this program's on average (1.0% of their mean size), and 0.04 eV at worst."], "search": "The learned potential PET-MAD relaxed 112 starts, and then 96 changes to the lowest. The starts brought the free molecule down onto the layer, and as that could bond its centre to the surface, 72 more were docked. Another learned potential relaxed the lowest again, with more starts. DFT relaxed 4 of the proposed structures.", "reaction": "RuCp2(g) → RuCp2*", "its_energy_eV": {"covered": {"rev-vdW-DF2": -5.85, "r²SCAN+rVV10": -5.84, "optB88-vdW": -5.61, "RPBE": -3.12, "range": "2.73 eV, 53% of their mean size (0.24 eV without RPBE)", "signs": "agree"}, "clean": {"rev-vdW-DF2": -0.54, "r²SCAN+rVV10": -0.59, "optB88-vdW": -0.62, "RPBE": 0.17}}, "rise_from_the_clean_face_eV": {"rev-vdW-DF2": -5.31, "r²SCAN+rVV10": -5.25, "optB88-vdW": -4.99, "RPBE": -3.29, "range": "2.02 eV, 43% of their mean size (0.32 eV without RPBE)", "signs": "agree"}, "in_rev-vdW-DF2": {"bonded": "Ru to 5 Ru; C to 1 Ru (×9)", "bonded_on_the_clean_face": "no bond to the slab", "bonds_to_the_slab_Å": {"Ru1–Ru(l)": [2.3, 2.43, 2.74, 2.83, 2.96], "C2–Ru(l)": [2.26], "C4–Ru(l)": [2.1], "C6–Ru(l)": [2.39], "C8–Ru(l)": [2.27], "C12–Ru(l)": [2.24], "C14–Ru(l)": [2.32], "C16–Ru(l)": [2.14], "C18–Ru(l)": [2.15], "C20–Ru(l)": [2.14]}, "own_bonds_Å": {"C2–C4": 1.49, "C4–C6": 1.46, "C6–C8": 1.44, "Ru1–C10": 2.11, "C2–C10": 1.5, "C8–C10": 1.51, "Ru1–C14": 2.37, "C12–C14": 1.46, "C14–C16": 1.48, "C16–C18": 1.49, "C12–C20": 1.48, "C18–C20": 1.5}, "bader_charge_e": -0.87, "bader_charges_e": {"Ru1": 0.2, "C2": -0.14, "C4": -0.14, "C6": -0.14, "C8": -0.13, "C10": -0.15, "C12": -0.13, "C14": -0.2, "C16": -0.13, "C18": -0.14, "C20": -0.14}, "work_function_eV": {"the_layer_alone": 5.03, "with_it": 4.18}, "moment_of_the_cell_μB": {"the_layer_alone": 4.89, "with_it": 2.28}, "wavenumbers_cm-1": "86 105 118 129 143 156 167 183 195 278 317 354 374 389 419 546 574 576 580 712 729 731 735 738 754 763 769 797 813 860 866 874 880 884 892 924 931 950 956 989 1007 1013 1027 1169 1180 1198 1204 1233 1234 1260 1293 1293 1314 2628 2920 2977 3009 3013 3016 3029 3054 3069 3080", "structure_Å": "Ru1 0.00 0.00 4.27; C2 2.48 0.18 5.25; H3 2.59 -0.74 5.83; C4 3.67 1.06 5.11; H5 4.64 0.76 5.54; C6 3.22 2.45 5.15; H7 3.88 3.27 5.45; C8 1.79 2.49 5.24; H9 1.27 3.33 5.69; C10 1.31 1.08 5.52; H11 0.84 1.01 6.52; C12 -2.94 -1.65 5.19; H13 -3.59 -0.88 5.63; C14 -1.49 -1.56 5.24; H15 -1.03 -0.78 5.91; C16 -0.93 -2.93 5.18; H17 -0.03 -3.18 5.75; C18 -2.08 -3.89 5.14; H19 -2.03 -4.78 5.78; C20 -3.33 -3.07 5.14; H21 -4.20 -3.41 5.72; Ru(l) -0.12 -0.69 1.54; Ru(l) 2.08 -0.60 3.17; Ru(l) -0.34 1.66 2.72; Ru(l) -2.32 -0.95 3.16; Ru(l) -0.25 -2.73 3.16; Ru(l) 4.04 1.27 3.05; Ru(l) 2.22 3.34 3.18; Ru(l) -2.01 -4.71 3.15; Ru(l) -4.04 -2.98 3.12"}, "notes": ["RuCp2* is bound differently on the clean face (no bond to the slab), so the two faces' values are of unlike states."], "doubts": ["Some of these results are doubtful; see the notes after them."], "notes_on_the_results": {"doubts": ["RuCp2* has a moment in r²SCAN+rVV10 that differs from rev-vdW-DF2's by over 2 μB, so that energy may include the slab's own magnetism.", "RuCp2* has a ring that lies on the surface, and holds its Ru by only one carbon, so it's well on the way to splitting.", "On PET-MAD 23 of 112 starts of RuCp2* broke up, so it may split as it lands. Its state is only the lowest that stayed whole.", "The layer alone has a moment in r²SCAN+rVV10 and RPBE that differs from rev-vdW-DF2's by over 2 μB, so that energy may include the slab's own magnetism."]}, "run_times": ["a search for a fragment's layers with the learned potential PET-MAD (164 atoms): 3,886 s on 16 vCPUs (AMD EPYC).", "anneals by molecular dynamics, and relaxations with a learned potential, and not DFT (162 atoms): 92 s on one shared H100.", "relaxations with a learned potential, and not DFT, 2 runs (162 to 183 atoms): 1 to 28 s each on one shared H100.", "rev-vdW-DF2 relaxation of a slab in our DFT code, 7 runs (162 to 183 atoms): 983 to 5,613 s each on 16 vCPUs (AMD EPYC, Intel Xeon).", "rev-vdW-DF2 single point on a slab in our DFT code, with a search for lower electronic states, 3 runs (162 to 183 atoms): 1,925 to 6,547 s each on 32 vCPUs (Intel Xeon).", "a search for a fragment's poses with the learned potential PET-MAD (183 atoms): 3,531 s on 16 vCPUs (Intel Xeon).", "r²SCAN+rVV10 single point on a slab in our DFT code, with a search for lower electronic states, 2 runs (162 to 183 atoms): 793 to 1,056 s each on 32 vCPUs (AMD EPYC).", "optB88-vdW single point on a slab in our DFT code, with a search for lower electronic states, 2 runs (162 to 183 atoms): 329 to 394 s each on 32 vCPUs (AMD EPYC).", "RPBE single point on a slab in our DFT code, with a search for lower electronic states, 2 runs (162 to 183 atoms): 288 to 319 s each on 32 vCPUs (AMD EPYC, Intel Xeon).", "rev-vdW-DF2 single point on a slab in our DFT code, with a search for lower electronic states (162 atoms): 804 s on 16 vCPUs (Intel Xeon).", "rev-vdW-DF2 force constants of an adsorbate by finite differences in our DFT code, 4 runs (183 atoms): 3,392 to 6,152 s each on 16 vCPUs (AMD EPYC, Intel Xeon)."]}